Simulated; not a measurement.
{"formula": "RbLu(SeO4)2", "space_group": "C2/m", "property": "relaxed structure and formation energy", "method": {"name": "r²SCAN", "program": "dft", "known_error": "On oxides and halides in our tests, it missed measured formation enthalpies by 0.07 eV per atom and volumes by 1% on average. Its competing phases and elements may have used any of our builds. Put on one zero, their energies agreed within 0.13 meV per atom in nine of ten, but about one magnetic run in fifty ended in another state."}, "notes": ["A learned potential took the relaxation's first steps, and DFT finished it. No distortion of lower symmetry was looked for, except any that an order of spins or orbitals brings, so the crystal may be unstable against one.", "The hull is built from a list of measured and predicted phases of these elements, in the same method. Most of those were relaxed by a learned potential and then loosely by DFT, which in a few left the potential's cell as it was.", "A label such as O1 counts that element's sites, in the structure's order.", "The formation energy is relative to bcc Rb, hcp Lu (ferromagnetic in r²SCAN, unlike the real metal; the moments lower that metal by about 25 meV per Lu atom), trigonal Se and O₂ molecules.", "The gap in r²SCAN is typically 20 to 30% too narrow, by our tests."], "structure": {"cell": {"a": 8.935, "b": 5.684, "c": 8.48, "beta": 94.39}, "sites": [["Rb", "2a", 0, 0, 0], ["Lu", "2c", 0, 0, 0.5], ["Se", "4i", 0.372, 0, 0.711], ["O", "4i", 0.2394, 0, 0.5653], ["O", "4i", 0.3115, 0, 0.8855], ["O", "8j", 0.0227, 0.2649, 0.3125]], "relaxed_in": "r²SCAN", "before_relaxation": {"source": "a guess, made by putting other elements into another crystal's structure, and relaxing or resizing it with learned potentials", "space_group": "C2/m", "cell": {"a": 8.975, "b": 5.673, "c": 8.514, "beta": 94.16}, "sites": [["Rb", "2a", 0, 0, 0], ["Lu", "2c", 0, 0, 0.5], ["Se", "4i", 0.3694, 0, 0.7094], ["O", "4i", 0.2382, 0, 0.5638], ["O", "4i", 0.3078, 0, 0.883], ["O", "8j", 0.0253, 0.2649, 0.3139]]}}, "values": {"formation_energy_eV_per_atom": -1.679, "energy_above_hull_meV_per_atom": 0, "cohesive_energy_eV_per_atom": 4.42, "band_gap_eV": 4.74, "gap_is_direct": false, "least_direct_gap_eV": 4.76, "density_g_per_cm3": 4.23, "volume_Å3_per_atom": 17.89, "magnetic_order": "none", "dimensions_of_bonding": 3, "is_polar": false, "nearest_neighbours_Å": {"Se–O": 1.61, "Lu–O": 2.17, "Rb–O": 3.02}, "neighbours": {"Rb": "10 O (2 at 3.02, 4 at 3.04 and 4 at 3.41 Å)", "Lu": "6 O (2 at 2.17 and 4 at 2.21 Å) [LuO₆ octahedron, angles 86 to 94°]", "Se": "4 O (1 at 1.61, 1 at 1.64 and 2 at 1.66 Å) [SeO₄ tetrahedron, angles 107 to 115°]", "O1": "1 Se at 1.64 Å and 1 Lu at 2.17 Å", "O2": "1 Se at 1.61 Å and 3 Rb (1 at 3.02 and 2 at 3.41 Å)", "O3": "1 Se at 1.66 Å, 1 Lu at 2.21 Å and 1 Rb at 3.04 Å"}, "lowest_mixture_of_other_formulas": [{"formula": "Lu2(SeO4)3", "space_group": "R-3c", "share_of_atoms": 0.708, "formation_energy_eV_per_atom": -1.696, "structure_is_by_analogy": true}, {"formula": "Rb2SeO4", "space_group": "Pnma", "share_of_atoms": 0.292, "formation_energy_eV_per_atom": -1.547, "structure_is_from": "the Materials Project"}], "energy_above_that_mixture_meV_per_atom": -27}, "notes_on_the_results": {"notes": ["Through its 6 O, Lu shares corners with 6 Se. Through its 4 O, Se shares corners with 3 Lu. That count leaves out Rb.", "Another structure of this formula, one built by analogy with a form of RbScSe₂O₈, in space group P-3, lies 3 meV per atom above the crystal, which counts as a tie, and its volume is about 4% smaller.", "The relaxed crystal is itself among the listed phases, one built by analogy with a form of RbInSe₂O₈.", "No moments survive from a start with parallel spins.", "The band gap is indirect, from a point near k = (1, 0.14, 0) to Γ. The least direct gap lies at Γ. Here k is in the reciprocal axes of the conventional cell."]}, "run_times": {"relaxation_and_ground_state": ["The learned potential PET-MAD, first guess at the structure, which DFT may not use (12 atoms): 16 s on 4 vCPUs (AMD EPYC).", "r²SCAN single point, 2 runs (12 atoms): 23 s (48 k-points, spin-polarised) and 34 s (196 k-points) on 4 vCPUs (Intel Xeon).", "r²SCAN relaxation (12 atoms, 48 k-points, 4 steps): 23 s on 4 vCPUs (Intel Xeon).", "r²SCAN single point with band energies (12 atoms, 48 k-points, bands at 79 k-points): 10 s on 16 vCPUs (Intel Xeon).", "r²SCAN single point with band energies, 2 runs (12 atoms, 48 k-points, bands at 30 k-points): 20 to 23 s each on 4 vCPUs (Intel Xeon).", "Together these used 12 vCPU-minutes."]}}